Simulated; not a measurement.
{"formula": "YSnTe", "space_group": "P4/nmm", "property": "Mössbauer parameters", "of": {"nucleus": "119Sn"}, "method": {"name": "r²SCAN+rVV10", "program": "dft", "known_error": "In our tests its isomer shifts missed 27 measured ones by 0.12 mm/s on average, and its splittings were typically a quarter off, and too large for tin(II)."}, "notes": ["The parameters are for atoms at rest. Velocities are for the γ ray of 23.87 keV. The splitting has the sign of eQVzz, for the excited level's tabulated quadrupole moment Q of −132 mb (Stone, IAEA, INDC(NDS)-0833, 2021).", "The isomer shift is against CaSnO₃ or SnO₂, from the density at the nucleus by a straight line that is fitted to the measured shifts of 27 sites. How well it ranks similar crystals hasn't been tested.", "Spin–orbit coupling is left out, which can move the gradients at and beside Sn and Te. In our tests it moved some heavy elements' by next to nothing, and Bi's in Bi₂Se₃ by over half."], "structure": {"origin_choice": 2, "cell": {"a": 4.193, "c": 9.513}, "sites": [["Y", "2c", 0.25, 0.25, 0.2792], ["Sn", "2a", 0.75, 0.25, 0], ["Te", "2c", 0.25, 0.25, 0.6222]], "relaxed_in": "r²SCAN+rVV10", "starting_structure": "a calculated one from the Alexandria database"}, "values": {"sites": {"Sn": {"isomer_shift_mm_per_s": 2.11, "quadrupole_splitting_mm_per_s": 1.68, "Vzz_1e21_V_per_m2": -20.3, "asymmetry": 0, "Vzz_axis": "along c"}}}, "ground_state": {"method": "r²SCAN+rVV10", "program": "dft", "energy_above_hull_meV_per_atom": 22, "magnetic_order": "none"}, "notes_on_the_results": {"notes": ["By Löwdin's projections, Sn's valence shell holds 1.42 s and 2.77 p electrons, of which the p orbital along the axis of Vzz holds 1.15 electrons, and the two across it 0.81 each on average. These counts move charge from anions to cations, so they compare only between sites with like neighbours, and to about 0.03 electron. In our tests such counts followed large changes of a gradient, but not always those of about 10%. In a few test crystals an s electron was worth about +3.6 mm/s of shift, and a p electron −0.4."]}, "run_times": {"this_property": ["r²SCAN+rVV10 single point with electric field gradients (6 atoms, 2,352 k-points): 12 s on 16 vCPUs (AMD EPYC).", "r²SCAN+rVV10 single point with electric field gradients (6 atoms, 1,152 k-points): 20 s on 4 vCPUs (AMD EPYC).", "r²SCAN+rVV10 single point (6 atoms, 576 k-points): 19 s on 4 vCPUs (AMD EPYC).", "Together these used 5.8 vCPU-minutes."]}}